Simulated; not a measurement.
{"formula": "Cd", "space_group": "P6_3/mmc", "property": "relaxed structure and ground state", "method": {"name": "PBE+D3", "program": "dft", "in_general": "The crystal is relaxed with density functional theory in a plane-wave PAW code, using PBE+D3, with spin. That is PBE, a GGA functional, with the D3(BJ) correction for dispersion forces. DFT starts from a learned potential's guess (PET-MAD or PET-OMat) where that lies near the starting structure, and from the starting structure too where the guess goes far. A few collinear magnetic orders are tried wherever a moment survives, and the relaxation keeps the starting symmetry unless such an order lowers it. All this is at 0 K, for perfectly ordered crystals, without zero-point energy, spin–orbit coupling or a Hubbard U."}, "values": {"volume_Å3_per_atom": 21.25, "density_g_per_cm3": 8.79, "formation_energy_eV_per_atom": 0.0, "band_gap_eV": 0.0, "magnetic_order": "none"}, "structure": {"cell": {"a": 2.998, "c": 5.461}, "sites": [["Cd", "2c", "1/3", "2/3", 0.25]], "relaxed_in": "PBE+D3", "starting_structure": "a measured one from the Crystallography Open Database", "before_relaxation": {"space_group": "P6_3/mmc", "cell": {"a": 2.979, "c": 5.618}, "sites": [["Cd", "2c", "1/3", "2/3", 0.25]]}}, "measured": ["Measured at an unlisted temperature: a = 2.979 Å and c = 5.618 Å (Wyckoff, Crystal Structures, volume 1, 1963; COD 9008490). The relaxed volume is 1.6% smaller."], "notes_on_the_results": {"notes": ["Relaxed Cd: space group P6_3/mmc, 2 atoms in the primitive cell, 21.25 Å³ per atom, 8.79 g/cm³", "Neighbours: Cd has 12 Cd (6 at 3.00 and 6 at 3.23 Å) [anticuboctahedron].", "Formation energy: 0.000 eV per atom, from hcp Cd (space group P6_3/mmc).", "Magnetism: no moments. No lower state came from starting with parallel spins.", "Band gap (PBE+D3): none, so it is a metal. The density of states at the Fermi level, averaged over about 0.1 eV, is 0.26 per eV per atom."]}, "run_times": {"this_calculation": ["PBE+D3 single point, 3 runs (2 atoms): from 1 s (256 k-points, spin-polarised) to 3 s (1,568 k-points, spin-polarised, light settings) on 4 vCPUs (AMD EPYC), summing to 6 s.", "PBE+D3 relaxation, 3 runs (2 atoms): from 13 s (2,890 k-points, 5 steps) to 28 s (6,292 k-points, 10 steps) on 4 vCPUs (AMD EPYC), summing to 59 s.", "PBE+D3 single point with band energies (2 atoms, 1,183 k-points, bands at 372 k-points): 7 s on 4 vCPUs (AMD EPYC).", "s-dftd3, D3 dispersion energies at several volumes (2 atoms): 1 s on 4 vCPUs (AMD EPYC).", "Together these used 4.9 vCPU-minutes."]}}